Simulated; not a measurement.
{"formula": "CaBi2IrO8", "space_group": "Cmmm", "property": "magnetic ground state among collinear orders", "method": {"name": "r²SCAN", "program": "The DFT code, and the DFT code for spin–orbit coupling, in r²SCAN's locally collinear form", "known_error": "On oxides and halides that come out as metals without a U in our tests, it told rightly whether a magnet has a net moment or is an antiferromagnet in 25 of 44, and gave moments to 32 of 38 that have no magnetic order. Its competing phases and elements may have used one too. Put on one zero, their energies agreed within 0.13 meV per atom in nine of ten, but about one magnetic run in fifty ended in another state."}, "notes": ["The moments are spins alone, and a site's is that within a sphere whose radius is about 0.4 of its atom's shortest bond. That holds only a third to three quarters of a 4d or 5d ion's spin.", "A label such as O2 counts that element's sites, in the structure's order.", "The values with spin–orbit coupling rest on a further run, with no atom moved and the spins started along c. All the others leave it out.", "Without a U, r²SCAN can turn an insulating oxide or halide with moments into a metal.", "The magnetic orders were compared without spin–orbit coupling, which is strong on Ir, and can change which is lowest.", "r²SCAN can give a metal moments that are too large, or that the real one lacks, and can choose the wrong order."], "caution": "Some of these results are doubtful; see the notes after them.", "structure": {"cell": {"a": 6.872, "b": 7.02, "c": 6.799}, "sites": [["Ca", "2a", 0, 0, 0], ["Bi", "4l", 0, 0.5, 0.2518], ["Ir", "2d", 0, 0, 0.5], ["O", "4i", 0, 0.3179, 0], ["O", "4j", 0, 0.2759, 0.5], ["O", "8o", 0.1878, 0, 0.2841]], "relaxed_in": "r²SCAN", "starting_structure": "a calculated one from the Alexandria database"}, "values": {"magnetic_order": "antiferromagnetic", "kind_of_order_is_decided_in_this_method": true, "net_moment_μB_per_formula_unit": 0.0, "site_moments_μB": {"Ir": [0.71, -0.71], "O2": [0.09, -0.09], "O3": [0.12, -0.12]}, "with_spin_orbit": {"sizes_of_spin_moments_μB": {"Ir": 0.6}}, "without_it_on_the_same_k_points": {"sizes_of_spin_moments_μB": {"Ir": 0.7}}, "list_of_orders": [{"order": "the ground state's order (spins opposed in all of the Ir–Ir pairs at 4.90 Å and none at 6.79 Å)", "energy_meV_per_magnetic_atom": -27}, {"order": "spins opposed in half of the Ir–Ir pairs at 4.90 Å and all at 6.79 Å", "energy_meV_per_magnetic_atom": -11.6}, {"order": "spins opposed in all of the Ir–Ir pairs at 4.90 Å and all at 6.79 Å", "energy_meV_per_magnetic_atom": -7.7}, {"order": "spins opposed in none of the Ir–Ir pairs at 4.90 Å and all at 6.79 Å", "energy_meV_per_magnetic_atom": -5.2}, {"order": "parallel spins", "energy_meV_per_magnetic_atom": 0}]}, "ground_state": {"method": "r²SCAN", "program": "The DFT code, and the DFT code for spin–orbit coupling, in r²SCAN's locally collinear form", "energy_above_hull_meV_per_atom": 82}, "notes_on_the_results": {"notes": ["By their coarse meshes of k-points, the list's energies can be several meV off.", "The crystal's relaxation began in space group P2/m with 12 atoms in the primitive cell, and ended within 0.03 Å of the higher symmetry of space group Cmmm.", "Spins are opposed in all of the Ir–Ir pairs at 4.91 Å and in none at 6.80 Å. The spins form alternating (010) layers, 3.5 Å apart.", "This is the lowest state found from seven collinear starts. The list's distances and energies, per Ir, are from rougher runs with fewer k-points, on the structure relaxed from parallel spins. With the two compared states relaxed and with the full k-points, this state lies 30 meV per Ir below parallel spins. The list leaves out further states, from −4.7 up.", "With spin–orbit coupling, Ir's spin density can point many ways within each atom, and r²SCAN has no unique form for that. The run with it takes the locally collinear form, which follows the spin's direction at each point. The gap and Ir's spin can depend strongly on that choice, and on the code. The projected form, which is the DFT code's default and takes only the spin along one axis, tends to give narrower gaps, and the multicollinear form wider ones. None is known to be the most accurate.", "The integral of the spin density's size, whatever its direction, is 1.71 μB per formula unit with the coupling and 1.91 without it."]}}